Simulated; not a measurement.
{"formula": "NaFeZr2F11", "space_group": "C2/m", "property": "surface energy and band edges", "of": {"face": "(1 1 -1)", "terminations": ["FeF2, with F at 0.46 Å beneath it as cut", "F, with F at 0.37 Å and Zr at 0.66 Å beneath it as cut"]}, "method": {"name": "r²SCAN+U (U = 2.5 eV on Fe) on a slab, with HSE06 for the band edges that are marked so", "program": "dft", "known_error": "Magnets with a gap are untested, and on ten faces of other crystals ionisation energies were on average 0.8 eV too low in r²SCAN and 0.4 eV off in HSE06, and up to 1.7 and 1.1 too low. No slab in those tests had a U."}, "notes": ["The slab was started in the crystal's magnetic order, and no other was tried at the face.", "The band edges are the crystal's own, and leave out the face's states in the gap, which either side may hold.", "The moments are sizes, for each element's outermost atoms, however deep those lie. Each is within a sphere whose radius is about 0.4 of its atom's shortest bond, so a change in that bond at the face changes the value by that alone.", "The cut breaks 6.8 Zr–F (2.05 to 2.15 Å), 4.5 Fe–F (2.02 to 2.11 Å) and 2.3 Na–F (2.74 Å) bonds per nm², for the two new faces together.", "The slab's two sides differ, so its energy and stress are their means, and any pair of numbers is in the order of the terminations.", "The slab is bare and stoichiometric. A learned potential (PET-OMat) chose its cut and starting positions, from which r²SCAN+U relaxed it, with its middle held. A reconstruction may have been missed.", "The remaining notes are on the crystal's structure and ground state.", "In our tests on five chlorides and bromides, the gap in r²SCAN with a U was up to 1.5 eV too narrow. We have tested no fluoride, whose gap may be several eV too narrow.", "r²SCAN+U can choose the wrong magnetic order, or give one to a crystal that really has none."], "caution": "Some of these results are doubtful; see the notes after them.", "structure": {"cell": {"a": 9.152, "b": 6.764, "c": 7.823, "beta": 116.49}, "sites": [["Na", "2a", 0, 0, 0], ["Fe", "2c", 0, 0, 0.5], ["Zr", "4i", 0.4948, 0, 0.7654], ["F", "2d", 0, 0.5, 0.5], ["F", "4g", 0, 0.3294, 0], ["F", "4i", 0.2457, 0, 0.6514], ["F", "4i", 0.267, 0, 0.1068], ["F", "8j", 0.0188, 0.2078, 0.3094]], "relaxed_in": "r²SCAN+U (U = 2.5 eV on Fe)", "starting_structure": "a measured one from the Crystallography Open Database", "slab": {"atoms": 90, "thickness_A": 29.4, "surface_cell": {"a": 5.69, "b": 7.85, "gamma": 81.7}}}, "values": {"mean_surface_energy_J_per_m2": 0.58, "ionisation_energy_eV": [5.88, 6.12], "electron_affinity_eV": [2.78, 3.02], "ionisation_energy_hse06_eV": [6.15, 6.44], "electron_affinity_hse06_eV": [2.34, 2.63], "filled_surface_states_above_valence_top_eV": 0.14, "mean_tensile_surface_stress_averaged_over_directions_N_per_m": 0.3, "outer_atoms_move_out_from_slab_middle_A": [{"F": {"least": 0.07, "greatest": 0.34}, "Fe": -0.17}, {"F": 0.64}], "moment_within_spheres_of_topmost_atoms_μB": [{"Fe": 3.23}, {"Fe": 3.47}], "their_moment_within_spheres_in_the_crystal_μB": [{"Fe": 3.48}, {"Fe": 3.48}]}, "ground_state": {"method": "r²SCAN+U", "program": "dft", "energy_above_hull_meV_per_atom": 3, "magnetic_order": "antiferromagnetic", "kind_of_order_is_decided_in_this_method": false}, "notes_on_the_results": {"notes": ["Those differ slightly, which adds to the error of any difference between the runs, and can by itself fail a check.", "Relaxing moves F atoms by up to 1.5 Å, so the values are of a face that has rearranged, and may no longer end as it was cut.", "In HSE06 the crystal and the slab may have their open shells in different states, so its band edges are less sure.", "In the slab's middle, the orbitals that have a U started from the crystal's own filling. Near its faces they went on from a thinner slab's, which had started from that too. The free atoms were slightly shaken. Some or all of the outer Fe ions ended in another filling than the crystal's. The outer ions' other fillings weren't searched, and one may lie lower.", "Another cut of this face, which the learned potential puts about as low or lower, wasn't calculated to the end or failed a check.", "The remaining notes are on the crystal's structure and ground state.", "The magnetic order is undecided, since the lowest states are too close to rank with confidence.", "The gap depends on the order: in r²SCAN+U and on the same k-points, another state, with a net moment of 4.0 μB per formula unit, has a gap that is 0.05 eV narrower."]}, "run_times": {"this_property": ["The learned potential PET-OMat, first guess at the structure, which DFT may not use (30 atoms): 13 s on 4 vCPUs (AMD EPYC).", "The learned potential PET-OMat, screening and relaxations of candidate slabs, 4 runs: from 79 s (at most 96 atoms, 1 face) to 9.2 min (at most 96 atoms, 8 faces) on 16 vCPUs (AMD EPYC), summing to 21 min.", "r²SCAN+U relaxation in a fixed cell, with its SCF unconverged, 2 runs (spin-polarised, cell with vacuum): 16 min (60 atoms, 9 k-points) and 54 min (90 atoms, 4 k-points, 2 steps) on 16 vCPUs (Intel Xeon).", "r²SCAN+U relaxation in a fixed cell, 2 runs (spin-polarised, cell with vacuum): 34 min (60 atoms, 9 k-points, 8 steps) and 4.2 h (90 atoms, 4 k-points, 10 steps) on 32 vCPUs (Intel Xeon).", "r²SCAN+U single point, 11 runs (spin-polarised): from 14 s (30 atoms, 24 k-points) to 7.7 min (90 atoms, 12 k-points, cell with vacuum) on 16 vCPUs, summing to 25 min.", "r²SCAN+U relaxation in a fixed cell, 7 runs (spin-polarised): from 45 s (30 atoms, 24 k-points, 6 steps) to 9.7 min (90 atoms, 9 k-points, cell with vacuum, 8 steps) on 16 vCPUs, summing to 33 min.", "r²SCAN+U single point with band energies, 4 runs (spin-polarised): from 10 s (30 atoms, 20 k-points, bands at 1 k-point) to 9.6 min (90 atoms, 12 k-points, bands at 29 k-points, cell with vacuum) on 16 vCPUs (Intel Xeon), summing to 18 min.", "r²SCAN+U single point, with its SCF unconverged (90 atoms, 12 k-points, spin-polarised, cell with vacuum): 88 min on 16 vCPUs (Intel Xeon).", "r²SCAN+U single point (90 atoms, 12 k-points, spin-polarised, cell with vacuum): 37 min on 32 vCPUs (Intel Xeon).", "HSE06 single point with band energies (30 atoms, 12 k-points, bands at 3 k-points, spin-polarised): 74 s on 16 vCPUs (Intel Xeon).", "HSE06 single point, with its SCF unconverged (60 atoms, 6 k-points, spin-polarised, cell with vacuum): 15 min on 16 vCPUs (Intel Xeon).", "HSE06 single point (60 atoms, 6 k-points, spin-polarised, cell with vacuum): 2.4 h on 16 vCPUs (Intel Xeon).", "Together these used 283 vCPU-hours.", "These runs were for 4 cuts of its faces together."]}}